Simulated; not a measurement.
{"formula": "Ca2NiTeO6", "space_group": "P2_1/c", "property": "shifts of the vibrations at Γ with pressure", "method": {"name": "harmonic modes at Γ, from force constants by displacements in r²SCAN+U, in cells with 2% less and more volume, with the shape and atoms relaxed, in the same magnetic order", "program": "The DFT code, with our own scripts for the modes and their slopes", "known_error": "We haven't tested a magnet's slopes against measurement, but in 14 insulators without moments, half of 62 measured slopes, all under 10 cm⁻¹ per GPa, were met within 0.4."}, "notes": ["A Grüneisen parameter is −d ln ν/d ln V, and a slope is that times the frequency over the bulk modulus, both at zero pressure and 0 K.", "In our tests, two codes' Grüneisen parameters differed by up to 0.15 for lines above 170 cm⁻¹, and mostly by up to 0.4 for those from 90 to 150, and none under 90 was compared. For a line near 90 cm⁻¹ that pressure softens fast, they were −5.9 and −4.4.", "Polar modes are taken at their transverse frequencies.", "The magnetic order lowers the symmetry, and so splits some lines. Their means are given.", "The cell's angles change too, so the axes' changes needn't add up to the volume's.", "The values leave out spin–orbit coupling.", "The remaining notes are on the crystal's structure and ground state.", "In our tests on oxides of divalent Mn or Ni, the gap in r²SCAN with a U was mostly too narrow, by up to 1.8 eV.", "r²SCAN+U can choose the wrong magnetic order, or give one to a crystal that really has none."], "structure": {"cell": {"a": 5.419, "b": 5.567, "c": 9.386, "beta": 124.83}, "sites": [["Ca", "4e", 0.2349, 0.0532, 0.7483], ["Ni", "2a", 0, 0, 0], ["Te", "2d", 0.5, 0, 0.5], ["O", "4e", 0.1667, 0.1936, 0.4546], ["O", "4e", 0.2595, 0.7154, 0.4491], ["O", "4e", 0.353, 0.0306, 0.2595]], "relaxed_in": "r²SCAN+U (U = 2.4 eV on Ni)", "starting_structure": "a calculated one from the Alexandria database"}, "values": {"highest_mode_slope_cm-1_per_GPa": 5.5, "highest_mode_gruneisen_parameter": 1.16, "least_gruneisen_parameter_of_modes_from_50_cm-1": 0.79, "modes": [{"frequency_cm-1": 107, "symmetry": "Au", "allowed_in": "infrared", "gruneisen_parameter": 1.1, "slope_cm-1_per_GPa": 0.8, "kinetic_energy_and_motion": "Te 45%, O 27%, Ca 25%"}, {"frequency_cm-1": 128, "symmetry": "Bu", "allowed_in": "infrared", "gruneisen_parameter": 1.2, "slope_cm-1_per_GPa": 1.0, "kinetic_energy_and_motion": "Te 53%, O 28%, Ca 15%"}, {"frequency_cm-1": 157, "symmetry": "Au", "allowed_in": "infrared", "gruneisen_parameter": 1.9, "slope_cm-1_per_GPa": 2.0, "kinetic_energy_and_motion": "Ca 49%, Ni 38%"}, {"frequency_cm-1": 161, "symmetry": "Ag", "allowed_in": "Raman", "gruneisen_parameter": 2.1, "slope_cm-1_per_GPa": 2.3, "kinetic_energy_and_motion": "O 76%, Ca 24%"}, {"frequency_cm-1": 163, "symmetry": "Bu", "allowed_in": "infrared", "gruneisen_parameter": 2.0, "slope_cm-1_per_GPa": 2.2, "kinetic_energy_and_motion": "Ni 66%, Ca 26%"}, {"frequency_cm-1": 167, "symmetry": "Bg", "allowed_in": "Raman", "gruneisen_parameter": 1.6, "slope_cm-1_per_GPa": 1.8, "kinetic_energy_and_motion": "Ca 51%, O 49%"}, {"frequency_cm-1": 173, "symmetry": "Ag", "allowed_in": "Raman", "gruneisen_parameter": 1.68, "slope_cm-1_per_GPa": 1.9, "kinetic_energy_and_motion": "Ca 76%, O 24%"}, {"frequency_cm-1": 176, "symmetry": "Au", "allowed_in": "infrared", "gruneisen_parameter": 1.5, "slope_cm-1_per_GPa": 1.7, "kinetic_energy_and_motion": "Ca 35%, Ni 29%, Te 28%"}, {"frequency_cm-1": 179, "symmetry": "Au", "allowed_in": "infrared", "gruneisen_parameter": 1.33, "slope_cm-1_per_GPa": 1.6, "kinetic_energy_and_motion": "Ni 40%, Te 29%, Ca 24%"}, {"frequency_cm-1": 190, "symmetry": "Ag", "allowed_in": "Raman", "gruneisen_parameter": 2.41, "slope_cm-1_per_GPa": 3.0, "kinetic_energy_and_motion": "Ca 79%, O 21%"}, {"frequency_cm-1": 192, "symmetry": "Bu", "allowed_in": "infrared", "gruneisen_parameter": 2.33, "slope_cm-1_per_GPa": 3.0, "kinetic_energy_and_motion": "Ca 64%, O 19%"}, {"frequency_cm-1": 200, "symmetry": "Bg", "allowed_in": "Raman", "gruneisen_parameter": 1.74, "slope_cm-1_per_GPa": 2.3, "kinetic_energy_and_motion": "O 58%, Ca 42%"}, {"frequency_cm-1": 206, "symmetry": "Au", "allowed_in": "infrared", "gruneisen_parameter": 2.67, "slope_cm-1_per_GPa": 3.7, "kinetic_energy_and_motion": "Ni 52%, O 24%, Te 23%"}, {"frequency_cm-1": 211, "symmetry": "Bu", "allowed_in": "infrared", "gruneisen_parameter": 1.86, "slope_cm-1_per_GPa": 2.6, "kinetic_energy_and_motion": "Ca 61%, Ni 17%"}, {"frequency_cm-1": 219, "symmetry": "Bg", "allowed_in": "Raman", "gruneisen_parameter": 1.35, "slope_cm-1_per_GPa": 2.0, "kinetic_energy_and_motion": "O 85%"}, {"frequency_cm-1": 221, "symmetry": "Au", "allowed_in": "infrared", "gruneisen_parameter": 1.62, "slope_cm-1_per_GPa": 2.4, "kinetic_energy_and_motion": "Ca 49%, Ni 43%"}, {"frequency_cm-1": 221, "symmetry": "Bg", "allowed_in": "Raman", "gruneisen_parameter": 1.5, "slope_cm-1_per_GPa": 2.2, "kinetic_energy_and_motion": "Ca 71%, O 29%"}, {"frequency_cm-1": 230, "symmetry": "Bu", "allowed_in": "infrared", "gruneisen_parameter": 2.24, "slope_cm-1_per_GPa": 3.4, "kinetic_energy_and_motion": "Ni 61%, O 26%"}, {"frequency_cm-1": 237, "symmetry": "Bu", "allowed_in": "infrared", "gruneisen_parameter": 2.24, "slope_cm-1_per_GPa": 3.5, "kinetic_energy_and_motion": "Ni 74%, O 15%"}, {"frequency_cm-1": 241, "symmetry": "Au", "allowed_in": "infrared", "gruneisen_parameter": 1.85, "slope_cm-1_per_GPa": 3.0, "kinetic_energy_and_motion": "O 40%, Ni 38%"}, {"frequency_cm-1": 257, "symmetry": "Ag", "allowed_in": "Raman", "gruneisen_parameter": 1.26, "slope_cm-1_per_GPa": 2.1, "kinetic_energy_and_motion": "O 64%, Ca 36%"}, {"frequency_cm-1": 257, "symmetry": "Bg", "allowed_in": "Raman", "gruneisen_parameter": 1.36, "slope_cm-1_per_GPa": 2.3, "kinetic_energy_and_motion": "Ca 80%, O 20%"}, {"frequency_cm-1": 259, "symmetry": "Au", "allowed_in": "infrared", "gruneisen_parameter": 1.65, "slope_cm-1_per_GPa": 2.8, "kinetic_energy_and_motion": "O 44%, Ca 28%"}, {"frequency_cm-1": 264, "symmetry": "Ag", "allowed_in": "Raman", "gruneisen_parameter": 1.4, "slope_cm-1_per_GPa": 2.5, "kinetic_energy_and_motion": "Ca 62%, O 38%"}, {"frequency_cm-1": 272, "symmetry": "Bu", "allowed_in": "infrared", "gruneisen_parameter": 1.85, "slope_cm-1_per_GPa": 3.3, "kinetic_energy_and_motion": "Ca 42%, O 26%, Ni 21%"}, {"frequency_cm-1": 293, "symmetry": "Au", "allowed_in": "infrared", "gruneisen_parameter": 1.34, "slope_cm-1_per_GPa": 2.6, "kinetic_energy_and_motion": "O 70%, Ca 18%"}, {"frequency_cm-1": 308, "symmetry": "Bu", "allowed_in": "infrared", "gruneisen_parameter": 0.79, "slope_cm-1_per_GPa": 1.6, "kinetic_energy_and_motion": "O 69%, Te 20%"}, {"frequency_cm-1": 313, "symmetry": "Ag", "allowed_in": "Raman", "gruneisen_parameter": 1.55, "slope_cm-1_per_GPa": 3.2, "kinetic_energy_and_motion": "O 83%, Ca 17%"}, {"frequency_cm-1": 320, "symmetry": "Bg", "allowed_in": "Raman", "gruneisen_parameter": 1.96, "slope_cm-1_per_GPa": 4.2, "kinetic_energy_and_motion": "O 68%, Ca 32%"}, {"frequency_cm-1": 323, "symmetry": "Au", "allowed_in": "infrared", "gruneisen_parameter": 1.35, "slope_cm-1_per_GPa": 2.9, "kinetic_energy_and_motion": "O 61%, Ca 24%"}, {"frequency_cm-1": 338, "symmetry": "Bu", "allowed_in": "infrared", "gruneisen_parameter": 0.95, "slope_cm-1_per_GPa": 2.1, "kinetic_energy_and_motion": "O 63%, Te 18%, Ca 18%"}, {"frequency_cm-1": 371, "symmetry": "Au", "allowed_in": "infrared", "gruneisen_parameter": 0.97, "slope_cm-1_per_GPa": 2.4, "kinetic_energy_and_motion": "O 67%, Te 25%"}, {"frequency_cm-1": 374, "symmetry": "Bu", "allowed_in": "infrared", "gruneisen_parameter": 1.07, "slope_cm-1_per_GPa": 2.7, "kinetic_energy_and_motion": "O 72%, Te 18%"}, {"frequency_cm-1": 385, "symmetry": "Au", "allowed_in": "infrared", "gruneisen_parameter": 1.21, "slope_cm-1_per_GPa": 3.1, "kinetic_energy_and_motion": "O 82%"}, {"frequency_cm-1": 387, "symmetry": "Ag", "allowed_in": "Raman", "gruneisen_parameter": 0.87, "slope_cm-1_per_GPa": 2.2, "kinetic_energy_and_motion": "O 96%"}, {"frequency_cm-1": 409, "symmetry": "Bu", "allowed_in": "infrared", "gruneisen_parameter": 1.13, "slope_cm-1_per_GPa": 3.1, "kinetic_energy_and_motion": "O 80%, Te 16%"}, {"frequency_cm-1": 419, "symmetry": "Bg", "allowed_in": "Raman", "gruneisen_parameter": 0.82, "slope_cm-1_per_GPa": 2.3, "kinetic_energy_and_motion": "O 96%"}, {"frequency_cm-1": 423, "symmetry": "Bu", "allowed_in": "infrared", "gruneisen_parameter": 1.16, "slope_cm-1_per_GPa": 3.3, "kinetic_energy_and_motion": "O 75%, Te 19%"}, {"frequency_cm-1": 447, "symmetry": "Bu", "allowed_in": "infrared", "gruneisen_parameter": 0.84, "slope_cm-1_per_GPa": 2.5, "kinetic_energy_and_motion": "O 79%"}, {"frequency_cm-1": 453, "symmetry": "Au", "allowed_in": "infrared", "gruneisen_parameter": 0.86, "slope_cm-1_per_GPa": 2.6, "kinetic_energy_and_motion": "O 77%, Te 16%"}, {"frequency_cm-1": 454, "symmetry": "Bg", "allowed_in": "Raman", "gruneisen_parameter": 0.99, "slope_cm-1_per_GPa": 3.0, "kinetic_energy_and_motion": "O 98%"}, {"frequency_cm-1": 459, "symmetry": "Ag", "allowed_in": "Raman", "gruneisen_parameter": 1.03, "slope_cm-1_per_GPa": 3.1, "kinetic_energy_and_motion": "O 100%"}, {"frequency_cm-1": 466, "symmetry": "Ag", "allowed_in": "Raman", "gruneisen_parameter": 1.07, "slope_cm-1_per_GPa": 3.3, "kinetic_energy_and_motion": "O 100%"}, {"frequency_cm-1": 484, "symmetry": "Bg", "allowed_in": "Raman", "gruneisen_parameter": 1.07, "slope_cm-1_per_GPa": 3.4, "kinetic_energy_and_motion": "O 99%"}, {"frequency_cm-1": 500, "symmetry": "Au", "allowed_in": "infrared", "gruneisen_parameter": 0.97, "slope_cm-1_per_GPa": 3.2, "kinetic_energy_and_motion": "O 85%"}, {"frequency_cm-1": 573, "symmetry": "Ag", "allowed_in": "Raman", "gruneisen_parameter": 1.56, "slope_cm-1_per_GPa": 5.9, "kinetic_energy_and_motion": "O 100%; stretches Te–O"}, {"frequency_cm-1": 579, "symmetry": "Bg", "allowed_in": "Raman", "gruneisen_parameter": 1.5, "slope_cm-1_per_GPa": 5.7, "kinetic_energy_and_motion": "O 100%; stretches Te–O"}, {"frequency_cm-1": 579, "symmetry": "Ag", "allowed_in": "Raman", "gruneisen_parameter": 1.6, "slope_cm-1_per_GPa": 6.1, "kinetic_energy_and_motion": "O 100%; stretches Te–O"}, {"frequency_cm-1": 629, "symmetry": "Bu", "allowed_in": "infrared", "gruneisen_parameter": 1.46, "slope_cm-1_per_GPa": 6.1, "kinetic_energy_and_motion": "O 90%; stretches Te–O"}, {"frequency_cm-1": 629, "symmetry": "Au", "allowed_in": "infrared", "gruneisen_parameter": 1.45, "slope_cm-1_per_GPa": 6.1, "kinetic_energy_and_motion": "O 91%; stretches Te–O"}, {"frequency_cm-1": 645, "symmetry": "Au", "allowed_in": "infrared", "gruneisen_parameter": 1.39, "slope_cm-1_per_GPa": 6.0, "kinetic_energy_and_motion": "O 91%; stretches Te–O"}, {"frequency_cm-1": 647, "symmetry": "Bu", "allowed_in": "infrared", "gruneisen_parameter": 1.49, "slope_cm-1_per_GPa": 6.4, "kinetic_energy_and_motion": "O 92%; stretches Te–O"}, {"frequency_cm-1": 648, "symmetry": "Bu", "allowed_in": "infrared", "gruneisen_parameter": 1.44, "slope_cm-1_per_GPa": 6.2, "kinetic_energy_and_motion": "O 92%; stretches Te–O"}, {"frequency_cm-1": 650, "symmetry": "Au", "allowed_in": "infrared", "gruneisen_parameter": 1.52, "slope_cm-1_per_GPa": 6.6, "kinetic_energy_and_motion": "O 87%; stretches Te–O"}, {"frequency_cm-1": 702, "symmetry": "Bg", "allowed_in": "Raman", "gruneisen_parameter": 1.19, "slope_cm-1_per_GPa": 5.5, "kinetic_energy_and_motion": "O 98%; stretches Te–O"}, {"frequency_cm-1": 707, "symmetry": "Bg", "allowed_in": "Raman", "gruneisen_parameter": 1.18, "slope_cm-1_per_GPa": 5.5, "kinetic_energy_and_motion": "O 99%; stretches Te–O"}, {"frequency_cm-1": 716, "symmetry": "Ag", "allowed_in": "Raman", "gruneisen_parameter": 1.16, "slope_cm-1_per_GPa": 5.5, "kinetic_energy_and_motion": "O 100%; stretches Te–O"}], "bulk_modulus_GPa": 151, "percent_change_of_axes_for_1_percent_of_volume": {"a": 0.33, "b": 0.32, "c": 0.36}}, "ground_state": {"method": "r²SCAN+U", "program": "dft", "energy_above_hull_meV_per_atom": 0, "magnetic_order": "antiferromagnetic"}, "notes_on_the_results": {"notes": ["A separate calculation of its harmonic spectrum, by frozen waves, found no imaginary mode at its own wavevectors."]}, "run_times": {"this_property": ["r²SCAN+U relaxation in a fixed cell, 9 runs (40 atoms, 96 k-points, spin-polarised): from 1.9 min (1 step) to 3.6 min (4 steps) on 16 vCPUs (AMD EPYC), summing to 27 min.", "r²SCAN+U finite-difference Γ-point phonons with their ground state, 3 runs (40 atoms, 3×3×3 k-mesh, spin-polarised): 33 to 43 min each on 16 vCPUs (Intel Xeon), summing to 1.9 h.", "Together these used 37 vCPU-hours."]}}